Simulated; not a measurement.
{"formula": "NaNO", "space_group": "P2_1/c", "property": "point defect", "of": {"defect": "F on O's site", "site": ["O", "4e", 0.0271, 0.1526, 0.8626]}, "method": {"name": "r²SCAN supercell at one k-point, searched from several starting structures in PBEsol, relaxed in VASP, given its energies by single points in our DFT code, corrected for its size, and set against HSE06's band edges", "program": "VASP 6.6.1 for the supercells' structures, with our DFT code for their energies, our DFT code for the band edges and the permittivity, and pydefect 0.10.1 for the correction", "known_error": "Twenty donors' levels were 0.15 eV from measured ones on average, but the seven deeper than 0.1 eV were 0.4 off and the worst 1.4; formation energies were 0.5 eV off for Schottky and Frenkel pairs, nearly all in halides, and a like calculation of neutral oxygen vacancies was 0.8 eV off. All those tests but the oxygen vacancies' had VASP's energies for the supercells, and not our DFT code's. The cells weren't relaxed again in our DFT code, which would usually change the energies only slightly. A capture's relaxation and emission peak are more sensitive to that."}, "notes": ["Charges from +1 to −1 were calculated, in a supercell of 96 atoms whose images lie 11.0 Å apart. There, at one mean-value k-point, away from Γ, VASP relaxed eleven defect structures with PBEsol, and then, with r²SCAN, the best at each charge that the defect held. A relaxation stops, often at its first step in the second functional, once it is predicted to gain under 4 meV more in the first or 8 meV in the second, and that gain is counted. One that runs out of steps may have up to 50 meV left. The size correction (after Kumagai and Oba) uses a static permittivity of 5.4 to 9.2 by axis. Of two sites it is on the one that is lowest at a charge of +1, by 0.12 eV in PBEsol. Its other charges were started only there, and on another site its levels may differ.", "The remaining notes are on the crystal's structure and ground state.", "The gap in r²SCAN is typically 20 to 30% too narrow, by our tests."], "caution": "Some of these results are doubtful; see the notes after them.", "structure": {"cell": {"a": 5.087, "b": 9.138, "c": 6.034, "beta": 98.73}, "sites": [["Na", "4e", 0.1808, 0.0644, 0.2811], ["Na", "4e", 0.2886, 0.7487, 0.9356], ["N", "4e", 0.2837, 0.1715, 0.8435], ["N", "4e", 0.4043, 0.0716, 0.7528], ["O", "4e", 0.0271, 0.1526, 0.8626], ["O", "4e", 0.2704, 0.5495, 0.1783]], "relaxed_in": "r²SCAN", "starting_structure": "a calculated one from the Open Quantum Materials Database"}, "values": {"host_band_gap_eV": 4.89, "stable_charges": [1, 0, -1], "transition_levels": [{"charges": "+1/0", "above_valence_band_eV": 1.47, "below_conduction_band_eV": 3.42}, {"charges": "0/-1", "above_valence_band_eV": 2.53, "below_conduction_band_eV": 2.37}], "formation_energy_with_fermi_level_at_valence_band_top_eV": {"+1": 0.46, "0": 1.93, "-1": 4.46}, "formation_energy_with_fermi_level_in_mid_gap_eV": 1.93, "growth_for_these_energies": {"chemical_potentials_from_elements_at_0_K_eV": {"F": -4.49, "O": -1.24}, "in_equilibrium_with": ["the phases into which the crystal would decompose, in its place", "solid Na₂O from the Materials Project", "solid Na₃NO₄ from the Materials Project", "solid NaF from the Materials Project"]}, "unpaired_electrons": {"+1": 0, "0": 1, "-1": 0}, "capture_of_a_carrier": {"charge_before": -1, "captures": "hole", "zero_phonon_line_eV": 2.53, "relaxation_energy_eV": null, "mean_phonon_energy_meV": null, "huang_rhys_factor": null, "classical_barrier_to_nonradiative_capture_eV": null, "emission_peak_if_radiative_eV": null, "emission_width_at_300_K_eV": null}}, "ground_state": {"method": "r²SCAN", "program": "our DFT code", "energy_above_hull_meV_per_atom": 72, "magnetic_order": "none"}, "notes_on_the_results": {"notes": ["Aligned by the mean electrostatic potential, HSE06's valence-band top lies 0.60 eV below r²SCAN's, and its conduction-band bottom 0.52 eV above r²SCAN's, whose gap is 3.77 eV with the supercell's settings. Unless it is said below, a deep level stays put while those edges move, so its depth changes by that edge's shift.", "The formation energies and levels are from single points in our DFT code with r²SCAN, at the same k-point, on the structures that VASP relaxed: the perfect cell's and the defect's at charges of +1, 0 and −1. The elements' energies are our DFT code's too, as the chemical potentials are. The structures, the spins, the orbitals that decide which states count and the relaxation that follows a capture are VASP's. So are r²SCAN's own gap and band edges above, and the energy by which the perfect crystal traps a carrier, which therefore compares only roughly with the energies here.", "At a charge of +1, it has 4 Na at 2.16 to 2.48 Å and 2 N at 2.48 to 2.62 Å, where O had 2 N at 1.34 to 2.25 Å and 3 Na at 2.34 to 2.39 Å, and lies 0.3 Å off the site, and one N atom has moved 1.0 Å away from the defect's site. At a charge of 0, with one unpaired electron and 53% of the atoms' spin on one N, it has 5 Na at 2.13 to 2.40 Å and 1 N at 2.57 Å, where O had 1 N at 1.34 Å and 2 Na at 2.35 to 2.39 Å, and lies 0.4 Å off the site, and one N atom has moved 0.9 Å away from the defect's site. At a charge of −1, it has 5 Na at 2.10 to 2.33 Å and 1 N at 2.54 Å, where O had 1 N at 1.34 Å and 1 Na at 2.35 Å, and lies 0.5 Å off the site, and one N atom has moved 0.8 Å away from the defect's site.", "By these energies the crystal can't form from N₂ and O₂ at 1000 K and 1 bar (−1.03 eV for N and −1.10 eV for O), so, of the growths that its competing phases allow, the one that needs the least of those gases is taken, whether or not it is the best. These energies put the crystal 68 meV per atom above its competing phases of other formulas, so it is taken as level with them, which narrows the chemical potentials' range or fixes them.", "At a charge of −1 the defect can capture a hole from the valence-band top, which frees 2.53 eV. The energy that the atoms then give to phonons is uncertain, since before they move the captured carrier may lie partly in a band, so it isn't given, and nor is what follows from it. Any error in HSE06's gap passes into these energies. The hole is taken from its band's edge, though by this method it first traps itself in this crystal, by 1.04 eV, which would lower the zero-phonon line by as much.", "With the Fermi level less than 0.43 eV below the conduction-band bottom its energy is below zero, so it would form until it had pushed the Fermi level back. No growth is in equilibrium with so unstable a crystal. Its own atoms' chemical potentials are on average 0.07 eV higher than those that are used, and one element's may be many times that, which would shift the formation energies, but not the levels.", "Only the nearest neighbours are listed, so longer bonds may be left out. HSE06 often makes so wide a gap too narrow, by a few tenths of an eV or, in the widest, by over 2 eV, so levels may lie further from one edge or both than is given, and one just inside the true gap may be missed. The edges' error also passes into the formation energies of charged states, and of those with a shallow or localised carrier."]}, "run_times": {"this_property": ["Our DFT code, r²SCAN single point (24 atoms, 40 k-points): 12 s on 4 vCPUs (AMD EPYC).", "Our DFT code, HSE06 single point with band energies (24 atoms, 24 k-points, bands at 2 k-points): 62 s on 16 vCPUs (AMD EPYC).", "Our DFT code, r²SCAN single point with band energies (24 atoms, 84 k-points, bands at 4 k-points): 8 s on 16 vCPUs (AMD EPYC).", "Our DFT code, r²SCAN DFPT Γ-point phonons, permittivity and Born charges with their ground state (24 atoms, 40 k-points, further k-points of its own for the field's response): 38 s on 16 vCPUs (AMD EPYC).", "pydefect, finite-size charge corrections, 11 runs: 2 to 3 s each on 4 vCPUs, summing to 23 s.", "Our DFT code, r²SCAN single point, 4 runs (96 atoms, 1 k-point): from 36 s (charged cell) to 97 s (spin-polarised) on 4 vCPUs (Intel Xeon), summing to 3.6 min.", "Its runs, timed or not, include those on the perfect crystal, and any on an element, but not those behind its hull of competing phases."]}}